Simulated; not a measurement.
{"formula": "SrGaAlTe4", "space_group": "P4/nbm", "property": "lattice thermal conductivity", "of": {"temperature_K": 600}, "method": {"name": "the phonons' Boltzmann equation with three-phonon, four-phonon and isotope scattering, and wave-like tunnelling between branches, on forces from r²SCAN+rVV10", "program": "The DFT code, phono3py 4.13 and FourPhonon 1.3, with our own scripts for the force constants", "known_error": "In our test of r²SCAN near 300 K on 44 crystals that are bonded in three dimensions, it lay typically 13% above single crystals' measured values and 50% above polycrystals', and one in ten was off by a factor of 2."}, "notes": ["The crystal is taken as perfectly ordered, and any mixing of its elements on one kind of site, as in a solid solution, would usually lower the conductivity, and greatly if their masses differ widely.", "The conductivity is a mean over directions, for the perfect lattice as it is at 0 K, whether or not that survives to this temperature.", "The force constants were fitted to the forces in 72 randomly displaced supercells, with Born charges found by perturbation theory with r²SCAN.", "The strongest bonds set the cubic forces' share, which says little of a loosely held atom.", "The carriers' medians are weighted by the heat that each mode carries, and that of the free path needn't be the product of the other two. These medians follow whichever modes still carry the heat, so more scattering can raise them.", "Branches are counted from the lowest at each wavevector.", "The phonons' mesh has 729 wavevectors, and a listed mode's share of the heat is that of all its equivalent wavevectors together. The modes nearest Γ also stand for the longer waves that the mesh misses, so their shares, and those of the lowest frequencies, depend on the mesh.", "Tunnelling between branches is in the conductivity, and is left out of the shares of the heat and of the medians.", "Wavevectors q are in the reciprocal axes of the conventional cell.", "The values leave out spin–orbit coupling.", "The remaining notes are on the crystal's structure and ground state.", "Without spin–orbit coupling, a narrow gap in r²SCAN+rVV10 of a compound of Sb, Te, Hg or Tl can be too wide as well as too narrow.", "With spin–orbit coupling a gap in r²SCAN+rVV10 is usually too narrow, so it needn't be nearer the real one than the gap without."], "values": {"conductivity_W_per_m_K": 0.93, "conductivity_by_axis_W_per_m_K": {"a": 0.76, "b": 0.76, "c": 1.3}, "isotopically_pure_conductivity_W_per_m_K": 0.93, "conductivity_in_100_nm_grains_W_per_m_K": 0.73, "conductivity_by_axis_within_one_100_nm_grain_W_per_m_K": {"a": 0.62, "b": 0.62, "c": 0.97}, "frequency_below_which_heat_is_carried_in_100_nm_grains_cm-1": {"50%": 36, "90%": 88}, "percent_of_heat_by_the_lowest_three_branches_in_100_nm_grains": 66, "lattice_thermal_diffusivity_mm2_per_s": 0.74, "isochoric_heat_capacity_MJ_per_m3_K": 1.25, "heat_carriers": {"median_free_path_nm": 19, "median_speed_km_per_s": 1.8, "median_lifetime_ps": 8.7, "percent_of_heat_capacity_that_carries_half_the_heat": 0.94}, "frequency_below_which_heat_is_carried_cm-1": {"50%": 32, "90%": 80}, "percent_of_heat_by_frequency_cm-1": {"0 to 20": 23, "20 to 40": 41, "40 to 60": 18, "60 to 80": 8, "80 to 100": 5, "100 to 120": 1, "over 120": 4}, "percent_of_heat_by_branch": {"1": 20, "2": 25, "3": 27, "4": 4, "5": 3, "6": 1, "7 to 42": 20}, "modes_that_carry_the_most_heat": [{"branch": 3, "at": "q = (0, 0, 1/9)", "equivalent_wavevectors": 2, "frequency_cm-1": 21, "speed_km_per_s": 3.7, "lifetime_ps": 49, "percent_of_heat": 4.4}, {"branch": 3, "at": "q = (1/9, 0, 1/9)", "equivalent_wavevectors": 8, "frequency_cm-1": 24, "speed_km_per_s": 3.4, "lifetime_ps": 19, "percent_of_heat": 4.3}, {"branch": 1, "at": "q = (1/9, 0, 0)", "equivalent_wavevectors": 4, "frequency_cm-1": 9, "speed_km_per_s": 1.9, "lifetime_ps": 87, "percent_of_heat": 3.2}, {"branch": 3, "at": "q = (1/9, 0, 0)", "equivalent_wavevectors": 4, "frequency_cm-1": 13, "speed_km_per_s": 2.9, "lifetime_ps": 28, "percent_of_heat": 2.3}, {"branch": 2, "at": "q = (1/9, 0, 1/9)", "equivalent_wavevectors": 8, "frequency_cm-1": 14, "speed_km_per_s": 1.9, "lifetime_ps": 29, "percent_of_heat": 2.2}, {"branch": 2, "at": "q = (1/9, 1/9, 1/9)", "equivalent_wavevectors": 8, "frequency_cm-1": 17, "speed_km_per_s": 2.0, "lifetime_ps": 30, "percent_of_heat": 2.1}, {"branch": 3, "at": "q = (1/9, 1/9, 1/9)", "equivalent_wavevectors": 8, "frequency_cm-1": 27, "speed_km_per_s": 3.1, "lifetime_ps": 12, "percent_of_heat": 2.0}, {"branch": 2, "at": "q = (2/9, 1/9, 1/9)", "equivalent_wavevectors": 16, "frequency_cm-1": 23, "speed_km_per_s": 1.8, "lifetime_ps": 19, "percent_of_heat": 1.8}], "heat_capacity_weighted_anharmonic_linewidth_percent_of_frequency": 3.3, "that_linewidth_without_four_phonon_scattering_percent": 2.1, "cubic_forces_at_classical_thermal_displacements_percent_of_harmonic": 27, "four_phonon_percent_of_heat_carrying_phonons_scattering": 14, "tunnelling_percent_of_conductivity": 11}, "structure": {"origin_choice": 2, "cell": {"a": 8.263, "c": 6.711}, "sites": [["Sr", "2a", 0.25, 0.25, 0], ["Ga", "2c", 0.75, 0.25, 0], ["Al", "2d", 0.75, 0.25, 0.5], ["Te", "8m", 0.076, 0.924, 0.2503]], "relaxed_in": "r²SCAN+rVV10", "starting_structure": "a calculated one, made by putting other elements into a structure from the Materials Project or the Crystallography Open Database and relaxing it with the learned potential PET-OMat"}, "ground_state": {"method": "r²SCAN+rVV10", "program": "dft", "energy_above_hull_meV_per_atom": 1, "magnetic_order": "none"}, "notes_on_the_results": {"notes": ["The conductivity would be 18% higher without four-phonon scattering, and unchanged in the relaxation-time approximation.", "Our own correction for the longest sound waves, which phono3py's mesh samples poorly, gives 11% of the conductivity.", "The grains' walls are taken to scatter every phonon. The conductivity in grains includes 0.10 W/(m K) of tunnelling, which was calculated again with the walls' scattering added to the modes' widths. The values by axis within one grain include tunnelling.", "Tunnelling isn't calculated again for the mean values without four-phonon scattering and with one isotope of each element, but is held at 0.10 W/(m K).", "By the fitted force constants, the lowest optical mode at Γ is 43 cm⁻¹, with 50% of its kinetic energy on Sr and 50% on Te; and the lowest mode of the waves that double the cell, at Z, is 35 cm⁻¹, moving the atoms mostly perpendicular to c, with 68% of its kinetic energy on Te, 20% on Sr and 12% on Ga. Under 40 cm⁻¹ the fit can be off by tens of cm⁻¹, and can hide a weak instability. A mode can be low because its atoms are heavy, so these shares needn't show which atom is held most loosely.", "A separate calculation of its harmonic spectrum, by frozen waves, found no imaginary mode at its own wavevectors."]}, "run_times": {"this_property": ["Drawing of randomly displaced supercells: 1 s on 4 vCPUs (Intel Xeon).", "r²SCAN+rVV10 single point, 76 runs: from 10 s (42 atoms, 4 k-points) to 43 s (70 atoms, 6 k-points) on 16 vCPUs, summing to 24 min.", "r²SCAN DFPT permittivity and Born charges with their ground state (14 atoms, 54 k-points, 250-point k-mesh for the density and further k-points of its own for the field's response): 87 s on 16 vCPUs (AMD EPYC).", "phono3py and FourPhonon, phonon Boltzmann transport with three-phonon scattering and randomly sampled four-phonon processes, after a fit of force constants to given forces (14 atoms, 729 three-phonon q-points): 4.1 min on 16 vCPUs (AMD EPYC).", "Together these used 7.9 vCPU-hours."]}}